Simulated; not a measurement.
{"formula": "SrAu2As4", "space_group": "Fddd", "property": "Bader charges", "method": {"name": "r²SCAN+rVV10, with Bader's analysis of the density", "program": "our DFT code", "known_error": "In our tests on over 100 crystals, our DFT code's and VASP's mean charges of an element differed by 0.01 e in the median, and by about 0.3 e at most, in perchlorates, where our DFT code's match a calculation with all the electrons."}, "notes": ["A Bader charge is not an oxidation state: in a salt it's usually smaller, and in an alloy it also counts how the atoms share the space.", "Our own script averages the atoms' charges, and gives any maximum of the density on a bond between two like atoms of a non-metal or metalloid to those atoms.", "Electrons between the atoms, as in an electride, count as an atom's unless the density has a maximum there.", "The values leave out spin–orbit coupling."], "caution": "The crystal's structure or ground state is in some doubt; see the notes after the results.", "structure": {"origin_choice": 2, "cell": {"a": 6.34, "b": 9.477, "c": 22.611}, "sites": [["Sr", "8a", 0.125, 0.125, 0.125], ["Au", "16g", 0.125, 0.125, 0.2989], ["As", "32h", 0.0426, 0.0067, 0.5526]], "relaxed_in": "r²SCAN+rVV10", "starting_structure": "a calculated one, made by putting other elements into a structure from the Materials Project or the Crystallography Open Database and relaxing it with the learned potential PET-OMat"}, "values": {"mean_charges_e": {"Sr": 1.53, "Au": -0.43, "As": -0.17}, "mean_basin_volumes_Å3": {"Sr": 20.2, "Au": 28.9, "As": 23.0}}, "ground_state": {"method": "r²SCAN+rVV10", "program": "our DFT code", "energy_above_hull_meV_per_atom": 44, "magnetic_order": "none"}, "notes_on_the_results": {"notes": ["The remaining notes are on the crystal's structure and ground state.", "The ground state's bands, in r²SCAN+rVV10, touch or overlap only slightly, and that functional can close a real gap."]}, "run_times": {"this_property": ["Our DFT code, r²SCAN+rVV10 single point with Bader charges (14 atoms, 297 k-points): 21 s on 16 vCPUs (Intel Xeon)."]}}